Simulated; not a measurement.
{"material": "amorphous SiO₂/largely crystalline HfO₂ with an oxide layer of 75% Be and 25% Ca", "family": "dipole layers between amorphous silica and largely crystalline hafnia", "design": {"dopant": "Be", "codopant": "Ca", "share": 25}, "added_cations_1e14_per_cm2": {"Be": 5.44, "Ca": 1.81}, "method": "Learned potentials made this structure. NEP89 quenched the two films, and PET-MAD relaxed them, and then, with every mass set to 25 u, melted the middle of the stack at 5000 K, held it at 3200 K for 4.5 ps, cooled it to 1400 K in 9 ps and then to 100 K, and relaxed it. r²SCAN at 500 eV (PAW, Γ point, dipole correction) then relaxed it for up to 12 steps, towards 0.12 eV/Å. Atoms tagged 0 stayed where the potentials put them, and those tagged 2 moved as one body. The undoped stacks' and crystalline oxides' values were calculated beforehand in the DFT code, with the same PAW files. A threshold shift is the vacuum step of a blank, which is the same stack with a layer of HfO₂, less this stack's.", "check_against_measurements": "This method missed its check: for six elements, differences between mean shifts were 0.32 V off, where 0.25 was allowed and predicting no change gives 0.44. That supports a large change's direction, and not its size. The other quantities are unchecked. No measured shift was compared for Be. No measured shift was compared for Ca.", "limits": "There is no silicon channel, gate metal or fixed charge, and the layer was put at the interface by hand. The potentials have no explicit long-range electrostatics. PET-MAD's energies favour large dipoles more than r²SCAN's do, so it probably exaggerates differences between layers. The slab's free faces can set its gap. The melt's height is fixed by an assumed volume for each oxide, which the added thickness mostly repeats.", "note": "This is one small glass. Its step scatters from glass to glass by 0.6 to 1.2 V, depending on the layer, so only the mean of many is a prediction. A state's shares are as the DFT code divides it among the atoms, and another division would give other shares.", "zero_of_the_shifts": "The blank only adds HfO₂ to HfO₂, which should shift nothing, yet its vacuum step lies 0.26 ± 0.05 V from that of the stack with no layer, for an unknown cause. So the zero of these shifts is unsure by about that much, and those from the blank were mostly more negative than the measured ones. This layer's mean shift is negative from the blank and positive from the stack with no layer, so the calculation doesn't show which way it moves a threshold.", "threshold_shift_of_all_cells_V": {"mean": -0.222, "standard_error": 0.069, "cells": 128, "mean_from_the_stack_with_no_layer": 0.042}, "r2SCAN": {"vacuum_step_hafnia_less_silica_eV": -1.914, "slab_gap_eV": 3.274, "highest_filled_state_shares": {"Si": 0.02, "O": 0.94, "Hf": 0.01, "Ca": 0.01, "Be": 0.01}, "lowest_empty_state_shares": {"Si": 0.0, "O": 0.43, "Hf": 0.57, "Ca": 0.0, "Be": 0.0}, "threshold_shift_V": -0.108, "largest_force_left_eV_per_angstrom": 0.092, "dopants": {"Be": {"effective_coordination_number": 3.23, "oxygen_bond_angstrom": 1.595, "share_of_its_oxygens_on_Si": 0.53, "share_of_its_oxygens_on_Hf": 0.53}, "Ca": {"effective_coordination_number": 4.05, "oxygen_bond_angstrom": 2.265, "share_of_its_oxygens_on_Si": 0.62, "share_of_its_oxygens_on_Hf": 0.5}}, "Si_O_Si_bridges": 42, "oxygens_on_one_Si": 12, "O_O_bonds": 0}, "structure_from_the_learned_potentials": {"cell_angstrom": [10.5, 10.5, 28.0], "elements": "Si O O Si O O Si O O O O O O O O O O O Si Si O Si O O O O Si Si O O Si O O Si Si O Si O Si Si O O O O Si Si O O O O O O O Si Si O O O Si Si Si O O Si O O O Si O O O Si O Hf Hf O Hf O O O Hf O O Hf O O O O O O Hf Hf Hf O O O O Hf O Hf Hf O O Hf Hf O O Hf O Hf Hf O Hf O Hf O Hf O O O O O Hf O O Hf O O O Hf O O O O O O O O O O O Hf O Hf O Ca Ca Be O Be O Be Be Be O O O Be O O", "tags": "1101100101110010011011110110010001000101000001111001001000110110100010101112221221122122211212112222111212211222211211112211221211212112212211121111111111111111", "positions_angstrom": [[4.138, 9.972, 11.618], [3.75, 6.705, 9.894], [6.627, 9.704, 5.511], [9.418, 1.645, 11.71], [8.752, 6.267, 12.066], [6.718, 4.893, 7.705], [4.509, 2.993, 8.418], [5.874, 2.958, 9.297], [7.6, 8.615, 7.802], [10.448, 0.552, 12.421], [5.473, 5.862, 11.746], [9.245, 8.589, 13.559], [5.556, 5.339, 5.367], [1.045, 4.351, 6.028], [4.084, 9.882, 9.992], [8.348, 3.036, 8.368], [1.243, 9.675, 5.642], [7.676, 4.399, 10.448], [2.132, 4.191, 12.282], [0.204, 8.68, 6.418], [4.41, 8.36, 11.915], [8.816, 7.015, 13.631], [2.667, 0.022, 12.177], [0.425, 7.281, 10.201], [4.457, 6.346, 7.487], [7.793, 1.452, 11.477], [4.981, 7.188, 10.907], [7.862, 9.688, 6.587], [9.864, 2.401, 6.331], [10.142, 4.733, 10.13], [4.021, 10.445, 8.527], [7.293, 3.114, 5.92], [2.915, 6.08, 5.394], [0.437, 3.334, 9.899], [3.371, 5.82, 8.55], [4.822, 3.277, 6.838], [7.117, 3.914, 8.948], [8.879, 8.969, 9.963], [1.555, 5.878, 6.284], [5.246, 4.481, 12.636], [3.652, 4.265, 8.967], [3.831, 10.454, 5.407], [1.917, 5.953, 7.865], [3.85, 1.557, 8.617], [6.113, 4.17, 6.366], [1.14, 9.952, 11.906], [6.258, 7.853, 10.081], [1.547, 3.325, 13.578], [5.239, 0.5, 12.111], [1.891, 1.73, 6.26], [5.171, 9.845, 7.546], [1.682, 3.433, 10.922], [8.015, 0.734, 7.076], [0.844, 2.901, 6.764], [8.887, 5.635, 10.578], [9.223, 9.119, 5.91], [2.683, 10.059, 7.692], [0.941, 3.118, 8.378], [10.484, 8.714, 9.607], [7.695, 8.042, 9.316], [2.395, 0.167, 6.205], [1.672, 5.766, 12.302], [10.071, 6.254, 14.348], [8.362, 2.306, 6.897], [0.846, 9.892, 10.315], [4.749, 7.971, 5.488], [0.517, 7.113, 6.026], [4.431, 6.442, 5.873], [8.36, 6.548, 9.347], [0.293, 8.938, 8.025], [10.082, 2.013, 10.277], [5.069, 9.499, 5.946], [3.515, 6.69, 15.156], [3.766, 2.133, 17.829], [7.041, 1.912, 18.608], [3.714, 9.143, 20.813], [4.831, 7.394, 21.102], [6.196, 0.391, 22.574], [4.837, 7.388, 19.051], [3.712, 5.648, 20.814], [4.829, 0.393, 21.099], [9.183, 3.101, 12.466], [2.118, 0.899, 18.31], [7.495, 9.137, 22.203], [3.714, 2.145, 20.812], [0.008, 3.972, 19.043], [8.964, 5.64, 20.814], [6.24, 2.137, 20.616], [8.639, 0.387, 22.625], [7.367, 7.873, 18.82], [8.999, 9.061, 18.251], [2.246, 9.141, 22.207], [2.162, 4.816, 18.963], [3.39, 3.895, 22.626], [3.733, 4.014, 12.34], [7.314, 4.077, 18.511], [8.639, 3.886, 22.624], [4.829, 3.896, 21.1], [8.644, 7.389, 22.631], [7.491, 2.136, 22.2], [1.749, 1.666, 14.843], [0.274, 2.289, 16.034], [7.693, 6.042, 16.893], [2.243, 2.144, 22.202], [9.752, 9.664, 15.137], [0.947, 3.894, 22.576], [8.966, 9.137, 20.813], [1.706, 9.506, 18.467], [6.237, 3.202, 12.26], [10.083, 7.389, 21.105], [10.079, 3.888, 21.1], [0.994, 9.132, 20.623], [7.494, 5.638, 22.203], [8.478, 8.591, 16.39], [5.732, 9.124, 18.4], [3.395, 7.396, 22.633], [0.321, 2.166, 18.16], [7.421, 10.411, 18.417], [8.768, 0.76, 15.202], [10.218, 0.224, 19.025], [6.242, 9.135, 20.619], [6.202, 7.389, 22.576], [4.04, 7.084, 17.082], [2.027, 3.321, 17.678], [6.197, 3.892, 22.574], [2.243, 5.644, 22.206], [3.423, 9.014, 17.647], [0.99, 2.137, 20.618], [5.434, 4.72, 14.221], [6.736, 4.286, 16.496], [6.242, 5.639, 20.618], [2.318, 6.393, 17.932], [0.992, 5.638, 20.62], [5.792, 2.472, 17.188], [8.826, 2.029, 17.662], [3.39, 0.395, 22.624], [8.963, 2.136, 20.81], [1.173, 10.296, 14.722], [0.952, 7.388, 22.581], [0.948, 0.393, 22.575], [0.348, 9.169, 17.102], [7.996, 6.032, 18.839], [9.767, 7.256, 19.016], [10.08, 0.388, 21.1], [8.154, 3.372, 15.499], [9.912, 4.073, 14.352], [1.608, 7.221, 14.243], [7.318, 7.469, 15.967], [3.347, 1.788, 15.905], [4.541, 5.553, 15.116], [4.026, 3.852, 19.051], [6.295, 1.542, 11.987], [7.733, 3.221, 11.756], [8.867, 2.051, 16.023], [7.45, 6.915, 14.464], [1.228, 8.399, 12.4], [4.965, 5.299, 16.613], [1.155, 7.07, 11.514], [4.953, 0.604, 18.913], [5.832, 8.136, 16.643]]}, "structure_after_r2SCAN": {"cell_angstrom": [10.5, 10.5, 28.0], "elements": "Si O O Si O O Si O O O O O O O O O O O Si Si O Si O O O O Si Si O O Si O O Si Si O Si O Si Si O O O O Si Si O O O O O O O Si Si O O O Si Si Si O O Si O O O Si O O O Si O Hf Hf O Hf O O O Hf O O Hf O O O O O O Hf Hf Hf O O O O Hf O Hf Hf O O Hf Hf O O Hf O Hf Hf O Hf O Hf O Hf O O O O O Hf O O Hf O O O Hf O O O O O O O O O O O Hf O Hf O Ca Ca Be O Be O Be Be Be O O O Be O O", "tags": "1101100101110010011011110110010001000101000001111001001000110110100010101112221221122122211212112222111212211222211211112211221211212112212211121111111111111111", "positions_angstrom": [[4.156, 9.974, 11.611], [3.748, 6.711, 9.893], [6.627, 9.704, 5.511], [9.428, 1.693, 11.696], [8.769, 6.243, 11.972], [6.718, 4.893, 7.705], [4.509, 2.993, 8.418], [5.874, 2.96, 9.299], [7.6, 8.615, 7.802], [10.511, 0.645, 12.431], [5.495, 5.862, 11.703], [9.084, 8.66, 13.24], [5.556, 5.339, 5.367], [1.045, 4.351, 6.028], [4.069, 9.876, 9.991], [8.348, 3.036, 8.368], [1.243, 9.675, 5.642], [7.686, 4.409, 10.426], [2.112, 4.226, 12.23], [0.204, 8.68, 6.418], [4.433, 8.366, 11.907], [8.715, 7.082, 13.441], [2.678, 0.039, 12.183], [0.419, 7.279, 10.171], [4.457, 6.346, 7.487], [7.814, 1.476, 11.464], [4.987, 7.198, 10.886], [7.862, 9.688, 6.587], [9.864, 2.401, 6.331], [10.154, 4.734, 10.058], [4.021, 10.445, 8.527], [7.293, 3.114, 5.92], [2.915, 6.08, 5.394], [0.45, 3.338, 9.88], [3.371, 5.82, 8.55], [4.822, 3.277, 6.838], [7.117, 3.914, 8.948], [8.876, 8.954, 9.965], [1.555, 5.878, 6.284], [5.244, 4.483, 12.556], [3.652, 4.265, 8.967], [3.831, 10.454, 5.407], [1.917, 5.953, 7.865], [3.85, 1.557, 8.617], [6.113, 4.17, 6.366], [1.148, 9.956, 11.903], [6.267, 7.844, 10.064], [1.506, 3.325, 13.471], [5.261, 0.506, 12.082], [1.891, 1.73, 6.26], [5.171, 9.845, 7.546], [1.715, 3.456, 10.863], [8.015, 0.734, 7.076], [0.844, 2.901, 6.764], [8.906, 5.634, 10.491], [9.223, 9.119, 5.91], [2.683, 10.059, 7.692], [0.941, 3.118, 8.378], [10.479, 8.719, 9.602], [7.702, 8.035, 9.301], [2.395, 0.167, 6.205], [1.597, 5.766, 12.281], [9.956, 6.447, 14.299], [8.362, 2.306, 6.897], [0.816, 9.915, 10.322], [4.749, 7.971, 5.488], [0.517, 7.113, 6.026], [4.431, 6.442, 5.873], [8.367, 6.542, 9.271], [0.293, 8.938, 8.025], [10.096, 2.021, 10.264], [5.069, 9.499, 5.946], [3.404, 6.611, 14.872], [3.623, 2.116, 17.478], [6.911, 1.932, 18.261], [3.549, 9.131, 20.47], [4.666, 7.383, 20.759], [6.031, 0.38, 22.232], [4.664, 7.408, 18.725], [3.548, 5.636, 20.471], [4.664, 0.382, 20.756], [9.19, 3.158, 12.418], [1.975, 0.88, 17.992], [7.33, 9.125, 21.86], [3.549, 2.134, 20.469], [-0.145, 3.956, 18.695], [8.799, 5.629, 20.471], [6.076, 2.126, 20.273], [8.474, 0.376, 22.282], [7.201, 7.849, 18.495], [8.836, 9.048, 17.944], [2.081, 9.13, 21.864], [1.995, 4.796, 18.617], [3.225, 3.884, 22.283], [3.717, 4.064, 12.319], [7.182, 4.055, 18.184], [8.474, 3.874, 22.281], [4.664, 3.885, 20.757], [8.479, 7.378, 22.288], [7.326, 2.125, 21.858], [1.621, 1.523, 14.513], [0.166, 2.173, 15.723], [7.502, 6.048, 16.56], [2.078, 2.132, 21.859], [9.556, 9.682, 14.85], [0.782, 3.882, 22.233], [8.801, 9.125, 20.47], [1.54, 9.49, 18.14], [6.229, 3.208, 12.202], [9.918, 7.377, 20.762], [9.914, 3.877, 20.758], [0.83, 9.121, 20.28], [7.329, 5.626, 21.86], [8.28, 8.623, 16.088], [5.594, 9.135, 18.062], [3.23, 7.384, 22.29], [0.192, 2.137, 17.83], [7.266, 10.409, 18.11], [8.593, 0.79, 14.849], [10.073, 0.203, 18.692], [6.077, 9.124, 20.276], [6.037, 7.378, 22.233], [3.894, 7.074, 16.795], [1.881, 3.308, 17.322], [6.032, 3.88, 22.231], [2.078, 5.633, 21.863], [3.226, 8.999, 17.281], [0.826, 2.126, 20.275], [5.435, 4.68, 14.163], [6.591, 4.282, 16.106], [6.077, 5.628, 20.275], [2.132, 6.379, 17.592], [0.827, 5.626, 20.277], [5.662, 2.466, 16.83], [8.698, 1.996, 17.33], [3.225, 0.384, 22.282], [8.798, 2.125, 20.467], [1.073, 10.106, 14.51], [0.787, 7.377, 22.238], [0.783, 0.382, 22.232], [0.169, 9.135, 16.79], [7.841, 6.005, 18.49], [9.614, 7.237, 18.68], [9.915, 0.376, 20.758], [8.128, 3.437, 15.238], [9.965, 4.228, 14.247], [1.48, 7.449, 14.291], [7.127, 7.498, 15.655], [3.202, 1.7, 15.575], [4.386, 5.468, 14.966], [3.855, 3.828, 18.727], [6.317, 1.547, 11.964], [7.736, 3.245, 11.722], [8.77, 2.059, 15.691], [7.299, 6.965, 14.169], [1.239, 8.395, 12.335], [4.775, 5.26, 16.46], [1.139, 7.06, 11.49], [4.777, 0.595, 18.565], [5.67, 8.141, 16.32]]}, "run_times": ["melt and quench of 2 cells with the learned potential PET-MAD, 64 runs (160 atoms): 3,147 to 11,234 s each on 4 vCPUs (AMD EPYC, Intel Xeon).", "r²SCAN relaxation, 128 runs (160 atoms): 100 to 1,109 s each on 16 vCPUs (AMD EPYC, Intel Xeon).", "HSE06 single point, 4 runs (160 atoms): 388 to 697 s each on 16 vCPUs (AMD EPYC, Intel Xeon)."]}